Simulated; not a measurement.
{"material": "amorphous Si₆₇Al₃₃ oxide", "family": "silicate glasses and oxynitrides", "design": {"base": "Si", "second": "Al", "second_percent": 33, "third": null, "third_percent": 0, "fourth": null, "fourth_percent": 0, "nitrogen": 0}, "nominal_atomic_percent": {"Al": 11.64, "O": 64.73, "Si": 23.63}, "method": "One cell of this glass, which learned potentials quenched from the melt and DFT then relaxed. One cell's values scatter about the glass's. Springs kept the hot anions from pairing. So fast a quench leaves more disorder than a real glass has, and the composition may really crystallise or unmix. VASP then calculated the cells in r²SCAN+rVV10 at one k-point, without spin. A cell counts as relaxed if no force is over 0.15 eV/Å. A learned potential proposes how the ions follow a strain or a field, and directions in which it slides are pinned. That can leave one cell's modulus a fifth too high. The moduli are Voigt's averages, an upper bound. Neighbours are counted within 1.32 times the cation's usual distance to its three nearest anions, and their means are over the cations. The mean bond length averages each kind of bond's median. The formation energy is from the elements' crystals and molecules, whose runs had their own cutoff and k-meshes, with no correction. The electrons' responses are plain r²SCAN's. The spectrum is of independent electrons on a finer mesh, with the empty bands raised by HSE06's shift. Tauc's line is fitted where α is 30,000 to 200,000 per cm, and no gap is given where it ends well below the cells' lowest transitions. The index is at 633 nm, from ε∞ in a finite field, with that spectrum's dispersion.", "check_against_measurements": {"summary": "Against measurements on dense films and bulk glasses of oxides and oxynitrides, this method's mean error, and its root-mean-square error in a change, were: density 1% low and 5% (45 cases); Young's modulus 18% low and 21% (29 cases); index 1% high and 3% (34 cases); dielectric constant κ 3% low and 37% (76 cases); Tauc gap 13% low and 23% (31 cases, and 1 with no value). Over amorphous materials of all sorts, they were 1% high and 2% for 50 bond lengths, and 1% high and 13% for 53 coordination numbers. No formation energy or thermal conductivity was compared.", "properties": {"density": {"bar": "met", "least_change_taken_as_resolved": "12%"}, "Young's modulus": {"bar": "missed, with an error in a change of 21% (23% among films), against a bar of 11% and 64% for predicting no change", "least_change_taken_as_resolved": "26%"}, "refractive index": {"bar": "missed, with an error in a change of 4.1% among films, against a bar of 3.5% and 19% for predicting no change", "least_change_taken_as_resolved": "7%"}, "dielectric constant κ": {"bar": "missed, with an error in a change of 37% (45% among films), against a bar of 15% and 90% for predicting no change", "least_change_taken_as_resolved": "45%"}, "Tauc gap": {"bar": "missed, with an error in a change of 23%, against a bar of 9% and 39% for predicting no change", "least_change_taken_as_resolved": "26%"}, "mean bond length": {"bar": "missed, with an error in a change of 2.7% among films, against a bar of 2% and 22% for predicting no change", "least_change_taken_as_resolved": "4%"}, "mean coordination number": {"bar": "missed, with an error in a change of 13% (15% among films), against a bar of 10% and 69% for predicting no change", "least_change_taken_as_resolved": "17%"}}}, "atoms_in_the_cell": {"Al": 12, "O": 66, "Si": 24}, "density_g_per_cm3": 2.294, "youngs_modulus_gpa": 85.117, "mean_coordination": 4.028, "mean_bond_length_angstrom": 1.655, "formation_energy_ev_per_atom": -3.035, "bulk_modulus_gpa": 50.939, "shear_modulus_gpa": 34.841, "failures": [], "structure_from_the_learned_potential": {"cubic_cell_side_angstrom": 11.425, "positions_angstrom": {"Al": [[2.727, 11.119, 0.825], [7.216, 11.27, 8.984], [7.576, 8.897, 2.178], [6.49, 7.216, 3.986], [4.384, 11.371, 10.193], [5.242, 1.736, 3.806], [1.44, 3.845, 2.421], [0.07, 3.105, 11.322], [6.659, 4.504, 7.241], [5.423, 1.491, 7.806], [2.063, 4.521, 9.235], [0.94, 1.314, 2.646]], "O": [[8.284, 7.079, 9.461], [1.091, 4.949, 5.293], [6.322, 5.599, 8.729], [4.24, 7.948, 0.692], [7.83, 4.485, 1.852], [8.251, 10.669, 5.445], [3.73, 1.788, 4.627], [6.972, 11.348, 0.262], [8.666, 1.733, 6.193], [5.497, 1.142, 2.232], [4.017, 5.278, 4.273], [10.142, 8.863, 5.083], [1.988, 6.829, 0.492], [5.06, 5.492, 6.734], [5.731, 3.549, 3.316], [8.582, 8.258, 0.93], [0.592, 5.243, 1.938], [0.937, 4.708, 10.774], [2.328, 2.808, 9.163], [7.033, 5.602, 4.165], [7.813, 2.348, 0.392], [7.648, 9.602, 8.929], [9.596, 8.356, 7.611], [5.959, 3.051, 7.571], [4.884, 5.515, 1.717], [0.879, 2.804, 3.798], [5.675, 0.809, 9.435], [7.767, 8.411, 4.027], [9.472, 0.332, 0.845], [0.266, 1.76, 10.263], [0.278, 7.252, 6.402], [8.367, 3.353, 4.175], [3.672, 5.269, 9.192], [2.818, 6.655, 6.183], [1.253, 5.301, 7.913], [5.128, 7.512, 4.995], [6.772, 0.333, 7.299], [4.501, 10.967, 0.501], [0.207, 9.876, 6.957], [2.675, 9.432, 7.542], [4.607, 7.612, 8.151], [3.156, 3.715, 2.404], [4.522, 9.919, 9.322], [9.989, 3.787, 0.333], [3.865, 1.161, 7.213], [10.818, 6.938, 0.249], [1.425, 0.283, 8.378], [8.238, 4.397, 6.585], [6.46, 1.159, 4.86], [8.479, 0.729, 9.777], [7.852, 4.719, 10.653], [9.942, 8.922, 10.184], [2.732, 0.589, 10.573], [8.998, 10.107, 2.917], [2.34, 0.463, 2.253], [2.716, 8.083, 9.835], [2.058, 11.405, 5.834], [1.742, 2.532, 6.228], [10.836, 9.516, 1.183], [11.057, 0.24, 2.91], [6.364, 7.477, 2.217], [10.571, 3.34, 5.754], [6.289, 10.031, 2.329], [0.847, 2.566, 1.362], [6.174, 6.676, 11.095], [2.157, 9.532, 0.522]], "Si": [[2.907, 1.386, 5.945], [10.796, 8.571, 6.555], [0.653, 5.951, 0.504], [7.537, 0.63, 5.88], [3.608, 8.796, 8.692], [8.419, 3.831, 0.468], [7.239, 6.061, 10.076], [8.254, 0.866, 11.347], [8.848, 8.56, 9.039], [8.844, 9.558, 4.479], [10.055, 8.385, 0.289], [4.398, 4.533, 2.896], [2.757, 8.155, 0.032], [1.617, 10.622, 7.19], [1.325, 6.029, 6.501], [0.701, 3.373, 5.34], [5.383, 6.9, 1.054], [5.838, 11.253, 1.428], [7.319, 4.257, 3.36], [8.962, 3.245, 5.708], [10.175, 10.796, 1.93], [4.727, 6.031, 8.324], [4.22, 6.303, 5.491], [1.648, 1.398, 9.536]]}}, "structure_relaxed_by_dft": {"cubic_cell_side_angstrom": 11.412, "positions_angstrom": {"Al": [[2.726, 11.11, 0.821], [7.2, 11.257, 8.979], [7.56, 8.885, 2.173], [6.478, 7.215, 3.987], [4.383, 11.382, 10.183], [5.239, 1.74, 3.799], [1.437, 3.84, 2.423], [0.067, 3.093, 11.313], [6.646, 4.51, 7.214], [5.42, 1.494, 7.795], [2.054, 4.516, 9.236], [0.953, 1.31, 2.654]], "O": [[8.272, 7.067, 9.445], [1.097, 4.942, 5.281], [6.31, 5.576, 8.722], [4.231, 7.938, 0.692], [7.814, 4.484, 1.85], [8.25, 10.657, 5.442], [3.733, 1.797, 4.634], [6.974, 11.325, 0.26], [8.653, 1.731, 6.193], [5.506, 1.153, 2.224], [4.008, 5.27, 4.269], [10.138, 8.853, 5.063], [1.978, 6.821, 0.478], [5.059, 5.492, 6.728], [5.726, 3.54, 3.32], [8.563, 8.256, 0.919], [0.591, 5.241, 1.945], [0.93, 4.695, 10.766], [2.315, 2.802, 9.171], [7.012, 5.599, 4.163], [7.804, 2.343, 0.388], [7.632, 9.59, 8.932], [9.572, 8.348, 7.588], [5.955, 3.041, 7.499], [4.88, 5.498, 1.708], [0.889, 2.79, 3.799], [5.675, 0.84, 9.433], [7.756, 8.405, 4.018], [9.476, 0.34, 0.837], [0.246, 1.742, 10.259], [0.269, 7.233, 6.396], [8.364, 3.345, 4.167], [3.659, 5.268, 9.191], [2.814, 6.642, 6.193], [1.243, 5.281, 7.908], [5.117, 7.511, 4.993], [6.76, 0.329, 7.296], [4.497, 10.968, 0.497], [0.209, 9.858, 6.949], [2.691, 9.431, 7.525], [4.615, 7.609, 8.15], [3.151, 3.704, 2.396], [4.532, 9.928, 9.316], [9.983, 3.781, 0.355], [3.858, 1.154, 7.223], [10.793, 6.924, 0.246], [1.421, 0.279, 8.367], [8.234, 4.402, 6.579], [6.453, 1.148, 4.846], [8.472, 0.73, 9.756], [7.854, 4.707, 10.634], [9.941, 8.91, 10.159], [2.721, 0.585, 10.564], [8.983, 10.103, 2.907], [2.359, 0.465, 2.259], [2.717, 8.09, 9.819], [2.055, 11.397, 5.822], [1.743, 2.531, 6.237], [10.824, 9.504, 1.178], [11.055, 0.236, 2.908], [6.355, 7.469, 2.217], [10.564, 3.327, 5.748], [6.272, 10.019, 2.329], [0.847, 2.556, 1.366], [6.164, 6.662, 11.078], [2.15, 9.527, 0.527]], "Si": [[2.908, 1.389, 5.949], [10.781, 8.557, 6.54], [0.644, 5.942, 0.505], [7.524, 0.626, 5.877], [3.62, 8.801, 8.682], [8.408, 3.828, 0.472], [7.23, 6.046, 10.059], [8.251, 0.864, 11.327], [8.835, 8.548, 9.022], [8.835, 9.548, 4.469], [10.04, 8.375, 0.28], [4.394, 4.524, 2.893], [2.751, 8.149, 0.033], [1.617, 10.607, 7.177], [1.322, 6.018, 6.497], [0.704, 3.367, 5.338], [5.377, 6.888, 1.052], [5.833, 11.242, 1.425], [7.31, 4.254, 3.361], [8.953, 3.243, 5.706], [10.165, 10.786, 1.925], [4.72, 6.025, 8.32], [4.212, 6.298, 5.486], [1.633, 1.388, 9.532]]}}, "run_times": ["melt and quench on the learned potential PET-MAD-S 1.6 (with VASP's single points, to correct its pressure), 5 runs (102 atoms): 2,657 to 6,260 s each on 4 vCPUs (AMD EPYC, Intel Xeon).", "r²SCAN+rVV10 relaxation in VASP, 6 runs (102 atoms): 228 to 1,161 s each on 16 vCPUs (AMD EPYC, Intel Xeon).", "r²SCAN response to a field in VASP, 4 runs (102 atoms): 692 to 1,538 s each on 16 vCPUs (AMD EPYC, Intel Xeon).", "r²SCAN+rVV10 force constants in VASP, 4 runs (102 atoms): 444 to 593 s each on 16 vCPUs (AMD EPYC, Intel Xeon).", "r²SCAN+rVV10 elastic constants in VASP, 6 runs (102 atoms): 639 to 1,081 s each on 16 vCPUs (AMD EPYC, Intel Xeon).", "HSE06 levels in VASP, 4 runs (102 atoms): 137 to 164 s each on 16 vCPUs (AMD EPYC).", "r²SCAN optical spectrum in VASP, 4 runs (102 atoms): 389 to 730 s each on 16 vCPUs (AMD EPYC).", "r²SCAN response to a field in VASP (again, by damped steps, as the Born charges had missed their sum rule), 2 runs (102 atoms): 1,189 to 1,974 s each on 16 vCPUs (AMD EPYC, Intel Xeon).", "melt and quench on the learned potential PET-MAD-S 1.6 (102 atoms): 4,333 s on 4 vCPUs (AMD EPYC)."]}